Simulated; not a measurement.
{"formula": "YMg2Co", "space_group": "P-1", "property": "surface energy and work function", "of": {"face": "(0 0 1)", "termination": "Mg, with Mg at 0.21 Å and Y at 1.24 Å beneath it as cut"}, "method": {"name": "r²SCAN on a slab", "program": "dft", "known_error": "In our r²SCAN tests on four faces of Fe and Ni, work functions were 0.25 to 1.0 eV too low, and Fe's mean surface energy matched measurement; other magnets' are untested."}, "notes": ["The slab was started in the crystal's magnetic order, and no other was tried at the face.", "The surface stress is rough: in our test on one face of a metal, it went from 0.8 to 1.9 N/m with the mesh and the thickness.", "The moments are sizes, for each element's outermost atoms, however deep those lie. Each is within a sphere whose radius is about 0.4 of its atom's shortest bond, so a change in that bond at the face changes the value by that alone.", "The cut breaks 23.4 Mg–Mg (2.90 to 3.55 Å) and 7.8 Y–Mg (3.59 Å) bonds per nm², for the two new faces together.", "The slab is bare and stoichiometric. A learned potential (PET-OMat) chose its cut and starting positions, from which r²SCAN relaxed it. A reconstruction may have been missed, and no other thickness was tried.", "The remaining notes are on the crystal's structure and ground state.", "r²SCAN puts the magnetic metals Cr, Fe and Co too low in energy beside many of their compounds, so one that has been made can seem unstable, most of all where that element is among its competing phases.", "r²SCAN can give a metal moments that are too large, or that the real one lacks, and can choose the wrong order."], "caution": "The crystal's structure or ground state is in some doubt; see the notes after the results.", "values": {"surface_energy_J_per_m2": 0.72, "work_function_eV": 3.76, "tensile_surface_stress_averaged_over_directions_N_per_m": 0.0, "outer_atoms_move_out_from_slab_middle_A": {"Mg": -0.03}, "moment_within_spheres_of_topmost_atoms_μB": {"Co": 1.23}, "their_moment_within_spheres_in_the_crystal_μB": {"Co": 1.29}}, "structure": {"cell": {"a": 5.309, "b": 5.479, "c": 7.19, "alpha": 68.31, "beta": 78.93, "gamma": 61.78}, "sites": [["Y", "2i", 0.2423, 0.3129, 0.3433], ["Mg", "2i", 0.0854, 0.9299, 0.8113], ["Mg", "2i", 0.4065, 0.2813, 0.8425], ["Co", "2i", 0.2957, 0.7073, 0.4993]], "relaxed_in": "r²SCAN", "starting_structure": "a calculated one from the Alexandria database", "slab": {"atoms": 32, "thickness_A": 13.4, "surface_cell": {"a": 5.48, "b": 9.37, "gamma": 92.8}}}, "ground_state": {"method": "r²SCAN", "program": "dft", "energy_above_hull_meV_per_atom": 80, "magnetic_order": "antiferromagnetic"}, "notes_on_the_results": {"notes": ["The remaining notes are on the crystal's structure and ground state.", "The crystal's relaxation began in space group C2/c with 8 atoms in the primitive cell, and didn't keep that symmetry.", "Against the structure on which the magnetic orders were first compared, the lowest one's relaxation strains the crystal by up to 1.2% and shifts atoms by up to 0.25 Å."]}, "run_times": {"this_property": ["The learned potential PET-OMat, first guess at the structure, which DFT may not use (16 atoms): 8 s on 4 vCPUs (AMD EPYC).", "The learned potential PET-OMat, screening and relaxations of candidate slabs, 3 runs (at most 96 atoms): from 51 s (1 face) to 6.3 min (15 faces) on 16 vCPUs (AMD EPYC), summing to 8.5 min.", "r²SCAN relaxation in a fixed cell, 4 runs (spin-polarised, cell with vacuum): from 1.8 min (32 atoms, 28 k-points, 5 steps) to 7.6 min (48 atoms, 21 k-points, 5 steps) on 16 vCPUs, summing to 23 min.", "r²SCAN single point, 7 runs (spin-polarised): from 1.9 min (48 atoms, 50 k-points, cell with vacuum) to 6.7 min (48 atoms, 42 k-points, cell with vacuum) on 16 vCPUs, summing to 22 min.", "Together these used 14 vCPU-hours.", "These runs were for 4 cuts of its faces together."]}}